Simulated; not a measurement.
{"formula": "ErFe4Al8", "space_group": "I4/mmm", "property": "magnetic ground state among collinear orders", "method": {"name": "r²SCAN", "program": "our DFT code", "known_error": "On metals of V to Ni other than oxides and halides in our tests, it told rightly whether a magnet has a net moment or is an antiferromagnet in 82 of 96, made strong magnets' net moments 14% too large on average, and gave moments to 13 of 22 that have no magnetic order. Its competing phases and elements may have used one too. Put on one zero, their energies agreed within 0.13 meV per atom in nine of ten, but about one magnetic run in fifty ended in another state."}, "notes": ["The moments are spins alone, and a site's is that within a sphere whose radius is about 0.4 of its atom's shortest bond.", "A label such as Al1 counts that element's sites, in the structure's order.", "Moments that are too large can reverse the polarisation's sign, as they do in iron.", "Er is calculated as trivalent, with its 4f electrons held in the core, so their moment and levels are left out. Its PAW file is pslibrary's, regenerated with an added f projector that was set by agreement with VASP.", "In our tests r²SCAN made most magnetic metals' net moments too large, a few by over half. A weak moment can be several times too large, and even a large one may not be real."], "caution": "Some of these results are doubtful; see the notes after them.", "values": {"magnetic_order_without_4f_moments": "ferromagnetic", "kind_of_order_is_decided_in_this_method": true, "net_moment_without_4f_moments_μB_per_formula_unit": 6.97, "magnetisation_without_4f_moments_T": 0.43, "site_moments_without_4f_moments_μB": {"Er": -0.11, "Fe": 1.98, "Al1": -0.04, "Al2": -0.05}, "spin_polarisation_at_fermi_level_percent_without_4f_moments": -45, "list_of_orders": [{"order": "parallel spins", "energy_meV_per_magnetic_atom": 0}, {"order": "spins opposed in none of the Fe–Fe pairs at 2.50 Å and all at 4.34 Å", "energy_meV_per_magnetic_atom": 6.1}, {"order": "spins opposed in none of the Fe–Fe pairs at 2.50 Å and half at 4.34 Å", "energy_meV_per_magnetic_atom": 8.8}, {"order": "spins opposed in half of the Fe–Fe pairs at 2.50 Å and half at 4.34 Å", "energy_meV_per_magnetic_atom": 106}, {"order": "spins opposed in all of the Fe–Fe pairs at 2.50 Å and all at 4.34 Å", "energy_meV_per_magnetic_atom": 273}]}, "structure": {"cell": {"a": 8.686, "c": 4.99}, "sites": [["Er", "2a", 0, 0, 0], ["Fe", "8f", 0.25, 0.25, 0.25], ["Al", "8i", 0.3409, 0, 0], ["Al", "8j", 0.2785, 0.5, 0]], "relaxed_in": "r²SCAN", "starting_structure": "a calculated one from the Materials Project"}, "ground_state": {"method": "r²SCAN", "program": "our DFT code", "energy_above_hull_meV_per_atom": 0}, "notes_on_the_results": {"notes": ["By their coarse meshes of k-points, the list's energies can be several meV off.", "The polarisation is averaged over about 0.1 eV, and is negative since it favours the minority spin.", "This is the lowest state found from 15 collinear starts. The list's distances and energies, per Fe, are from rougher runs with fewer k-points, on the structure relaxed from parallel spins. With the two compared states relaxed and with the full k-points, the best other state lies 4.2 meV per Fe higher. The list leaves out further states, from +112 up."]}}